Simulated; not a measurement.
{"step": "Zn(C2H5)2* → Zn(C2H5)* + C2H5*", "covered_by": "F*, 12 in the cell, or 11.6 a nm²", "face": "Ir(111)", "about": "Part of a network of reactions for the thermal atomic layer deposition of Ir on itself. The slab was cut from the crystal at rev-vdW-DF2's lattice (a = 3.859 Å), and is 11.1 Å thick, with its lowest 67% of atoms held. In rev-vdW-DF2's tests of this slab with Cl, CO and an adatom, a finer k-mesh than the energies' moved an energy of adsorption by up to 0.02 eV (1.0%), a wider cell (where the site was the same) by 0.05 eV (2.3%), and more held layers by 0.06 eV (2.9%), where the percentages are of those energies' mean size.", "method": "Plane-wave PAW DFT in our DFT code. rev-vdW-DF2 made the structures and vibrations, from starts that learned potentials proposed, and r²SCAN+rVV10, optB88-vdW and RPBE are single points on those structures. optB88-vdW is close kin to rev-vdW-DF2, so their agreement shows little. RPBE has no dispersion, so it binds large fragments too weakly, to the slab and to each other. A star marks what is adsorbed. Energies are electronic, with no zero-point energy unless they say so. PET-MAD ran with D3 dispersion. The slab is Ir96, with its lowest 64 atoms held, in a cell of 1.03 nm² by 30 Å, with a dipole correction. Its k-mesh is 2×2 shifted for structures and 3×3 shifted for energies, which are extrapolated from a Gaussian smearing of 0.2 eV. Each energy had a search for lower electronic states. rev-vdW-DF2's also tested for a magnet, and the other methods have spin only where it found one. In a bond or a structure the slab's atoms are marked (s) and the layer's (l), and z is from the slab's highest atom under the layer alone. Atoms count as bonded within 1.22 times the sum of their covalent radii plus 0.1 Å, and hollows of different stacking aren't told apart. Wavenumbers are with the slab held still, so by the reduced mass the stretch of a bond to one of its atoms is too low, by up to about half where that atom is much the lighter. The layer is held still too, so the stretch of a heavy atom's bond to one of its light atoms can be several times too low. The layer's copies are spectators, and whatever the equation names is added to them. Every structure has that same count, which stay whole on the slab but are arranged anew, and its energy is taken against the layer alone, as its own search arranged it, which needn't be the lowest way. What is added can squeeze the spectators into the rest of a small cell, which can cost more than on a wide face at this coverage. Only a metal atom that is added, bare or in a complex, may bond to spectators, and not if one of its ligands is their like. Any other bond to one counts as another species, and so as another step. Whether such a layer would form, or last at a process's temperature, isn't tested here. Each reactant and product is at its lowest found, in a cell of its own with the whole layer. But Zn(C2H5)2* was sought by landing the free molecule, so a lower form may lie behind a barrier. A path may pass through such a form, and the values still count from the given one.", "the_layer_alone_in_rev-vdW-DF2": {"copies_by_their_bonds": {"F to 1 Ir": 12}}, "search": "The learned potential PET-MAD began 18 scans and 40 guesses with the bonds half made, tried tops in 64 further arrangements of the spectators, and refined the lowest. DFT tried 2 of its lowest paths, and a lower one may exist. Moves between sites, of the spectators too, are taken to be faster than the step.", "known_errors": ["Against 15 barriers of small molecules on Ru, Rh, Ir and NiAl, derived from measurements (three are those of functionals that match molecular beams, one of them RPBE), the mean absolute error was 0.41 eV (46% of the mean size) in rev-vdW-DF2, 0.50 (55%) in r²SCAN+rVV10, 0.35 (39%) in optB88-vdW and 0.16 (18%) in RPBE. On average rev-vdW-DF2 put the 7 from the gas 0.56 eV (77%) too low, the 5 splittings on the surface 0.29 eV (31%) too low and the 3 recombinations 0.28 eV (22%) too high. In rev-vdW-DF2, 29 differences between them of over 0.2 eV (0.87 on average) were 58% off, and 86% had the right sign. So rev-vdW-DF2 missed our pass mark (0.2 eV and 25%, with differences under 50% off and 85% right in sign). RPBE met it. Trends between faces are barely tested. No measured case had a halogen, a precursor or a large ligand, or was on Mo or a silicide.", "In all 26 whole reactions that were checked against tabulated enthalpies (of metal halides, carbonyls and RuO₄), all four methods put the way from the gaseous precursor to the film too far uphill, by a mean 1.6 to 1.9 eV a molecule (47% to 57% of the mean size). Their spread doesn't show this error, and how it's shared among the steps is unknown.", "That check is of clean faces. Among spectators only two values were checked, water's binding among O on Ru and CO's barrier to burning among O on Rh (with 0.44 of a layer, against the measured 0.5), and the mean absolute error was 0.18 eV (20% of the mean size) in rev-vdW-DF2, 0.33 (37%) in r²SCAN+rVV10, 0.18 (21%) in optB88-vdW and 0.27 (30%) in RPBE. These are too few for a pass.", "A lower arrangement may exist. A fragment that is no step's reactant has seldom had such a start.", "Of 161 random states and tops on covered faces, a search twice as long from another seed found one lower by over 0.1 eV for 29 (18%), by 1.12 eV at most, and only a higher one for 25. It found one for 1 of the 2 that had none.", "In 14 random cases with no spin in the narrower cells, VASP's r²SCAN+rVV10 gave the saddles' heights over their two ends within 0.008 eV of this program's on average (1.0% of their mean size), and 0.04 eV at worst."], "outcome": "The top is a saddle that was converged on DFT's forces, with a negative curvature along its mode. DFT relaxations from its two sides gave the structures before and after it. Those could stop at 0.05 eV/Å, so either may be a shelf and no true minimum.", "top_above_the_free_molecule_eV": {"covered": {"rev-vdW-DF2": -2.74, "r²SCAN+rVV10": -3.39, "optB88-vdW": -3.0, "RPBE": -1.27, "range": "2.12 eV, 82% of their mean size (0.65 eV without RPBE)", "signs": "agree"}, "clean": {"rev-vdW-DF2": -1.84, "r²SCAN+rVV10": -2.41, "optB88-vdW": -1.8, "RPBE": -0.01}}, "rise_of_the_top_from_the_clean_face_eV": {"rev-vdW-DF2": -0.9, "r²SCAN+rVV10": -0.98, "optB88-vdW": -1.2, "RPBE": -1.26, "range": "0.36 eV, 33% of their mean size (0.30 eV without RPBE)", "signs": "agree"}, "in_rev-vdW-DF2": {"apart": {"C2H5*": "C to 1 Ir; H to 1 Ir"}, "along_the_path": {"before": {"eV_against_the_top_on_the_structures_mesh": -0.58, "parting_Zn1–C2_Å": 2.09, "bonded": "no bond to the slab; Zn to a spectator's F (×3)"}, "top": {"eV_against_the_top_on_the_structures_mesh": 0.0, "parting_Zn1–C2_Å": 2.51, "bonded": "H to 1 Ir; Zn to a spectator's F (×3)"}, "after": {"eV_against_the_top_on_the_structures_mesh": -1.21, "parting_Zn1–C2_Å": 5.17, "bonded": "C to 1 Ir (×2); H to 1 Ir; Zn to a spectator's F (×3)"}}, "at_the_top": {"bonds_to_the_slab_Å": {"H8–Ir(s)": [1.98]}, "own_bonds_Å": {"C2–C5": 1.43, "C5–H8": 1.22, "Zn1–C9": 1.98, "C9–C12": 1.52}, "bader_charge_e": 1.39, "bader_charges_e": {"Zn1": 1.12, "C2": -0.06, "C5": -0.02, "C9": -0.21, "C12": 0.03}, "work_function_eV": {"the_layer_alone": 8.29, "with_it": 5.81}, "wavenumbers_cm-1": "51i 36 56 75 109 126 127 167 184 193 232 239 309 377 482 555 653 793 868 882 901 911 990 1018 1088 1123 1166 1194 1292 1361 1380 1406 1422 1432 1445 1733 2903 2959 2968 2979 3008 3037 3045 3062 3154", "to_the_nearest_spectators_Å": ["Zn1–F(l) 1.94", "Zn1–F(l) 2.04", "Zn1–F(l) 2.04"], "structure_Å": "Zn1 0.00 0.00 3.21; C2 -0.13 2.35 4.08; H3 0.77 2.07 4.64; H4 -1.10 2.07 4.49; C5 -0.05 3.38 3.09; H6 0.89 3.93 3.08; H7 -0.97 3.98 3.03; H8 -0.06 2.94 1.95; C9 -0.70 -0.69 4.94; H10 -0.44 -0.01 5.75; H11 -0.13 -1.63 5.02; C12 -2.19 -0.91 4.76; H13 -2.75 0.02 4.61; H14 -2.42 -1.58 3.91; H15 -2.61 -1.39 5.67; Ir(s) -0.05 3.08 -0.02; F(l) 1.35 0.73 2.01; F(l) -1.46 0.70 1.98; F(l) -0.07 -1.64 2.00"}}, "notes": ["Zn(C2H5)2* has no energy on this layer, as no state was found in which both stay whole, with no bond between them that would count as another species.", "Past the top further bonds part, to give Zn(C2H5)* + C2H4* + H*, so the path doesn't end at the equation's products.", "The two faces' tops are bound in unlike ways, so their difference includes a change of path."], "run_times": ["a search for a fragment's layers with the learned potential PET-MAD (118 atoms): 2,085 s on 16 vCPUs (AMD EPYC).", "anneals by molecular dynamics, and relaxations with a learned potential, and not DFT (108 atoms): 127 s on one shared H100.", "relaxations with a learned potential, and not DFT (108 atoms): 1 s on one shared H100.", "rev-vdW-DF2 relaxation of a slab in our DFT code, 4 runs (108 atoms): 71 to 156 s each on 16 vCPUs (AMD EPYC).", "rev-vdW-DF2 single point on a slab in our DFT code, with a search for lower electronic states, 4 runs (108 to 123 atoms): 86 to 1,017 s each on 16 vCPUs (AMD EPYC, Intel Xeon).", "a search for a fragment's poses with the learned potential PET-MAD (111 atoms): 2,425 s on 16 vCPUs (Intel Xeon).", "a search for a step's saddles with the learned potential PET-MAD, 2 runs (111 to 123 atoms): 3,210 to 3,638 s each on 16 vCPUs (Intel Xeon).", "a search for a fragment's poses among spectators with the learned potential PET-MAD (123 atoms): 1,419 s on 16 vCPUs (Intel Xeon).", "rev-vdW-DF2 search for a saddle and its ends in our DFT code, with the learned potential PET-MAD choosing the steps (123 atoms): 6,010 s on 16 vCPUs (Intel Xeon).", "r²SCAN+rVV10 single point on a slab in our DFT code, with a search for lower electronic states, 2 runs (108 to 123 atoms): 534 to 601 s each on 16 vCPUs (Intel Xeon).", "optB88-vdW single point on a slab in our DFT code, with a search for lower electronic states, 2 runs (108 to 123 atoms): 103 to 156 s each on 16 vCPUs (AMD EPYC).", "RPBE single point on a slab in our DFT code, with a search for lower electronic states, 2 runs (108 to 123 atoms): 83 to 112 s each on 16 vCPUs (AMD EPYC, Intel Xeon).", "rev-vdW-DF2 force constants of an adsorbate by finite differences in our DFT code, 3 runs (123 atoms): 758 to 1,731 s each on 16 vCPUs (AMD EPYC, Intel Xeon)."]}